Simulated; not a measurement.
{"conductor": "Mo (bcc)", "grain_boundary": "asymmetric 35.4° boundary (1 -4 1)/(-11 -4 5) (Σ27)", "guest": "O", "series": ["One O atom in each repeat of the asymmetric 35.4° boundary (1 -4 1)/(-11 -4 5) (Σ27) of Mo (bcc)"], "method_of_the_energies": "Plane-wave PAW DFT in our DFT code, at 0 K, without vibrations or spin–orbit coupling. The periodic cell has 250 atoms, and two boundaries about 16 Å apart, which an inversion makes alike. r²SCAN relaxed its atoms (to 0.015 eV/Å, on a coarser mesh, and without the program's test for saddles) and its third vector. The energies are single points on a mesh of 16 k-points in the whole zone, in a single layer along the normal, with a Gaussian smearing of 0.15 eV extrapolated to none, and with the search for lower electronic states on. Those in PBEsol and RPBE are on r²SCAN's structures, scaled evenly to each method's own bulk volume. The plane waves fade out smoothly around 540 eV in r²SCAN, 510 eV in PBEsol and 510 eV in RPBE. The segregation energy is the cost of moving the guest to the boundary from the perfect crystal, so a negative one favours the boundary. In the perfect crystal the guest has the lowest of 3 forms that r²SCAN relaxed, in holes that a learned potential proposed or in an atom's place. That cell is fixed, and has 144 sites and 64 k-points. Any of the host's atoms that are gained or lost count at the bulk's energy. The clean boundary has the same cutoffs and k-points.", "method_of_the_resistance": "Landauer transmission at zero bias between two semi-infinite perfect crystals, from plane-wave PAW DFT in our DFT code, in r²SCAN, PBEsol and LAK (the meta-GGA of Lebeda, Aschebrock and Kümmel), all on one structure. The junction's potential comes from a slab of 367 atoms, with about 15 Å or more of each crystal, k-points that span 38 Å or more, a Gaussian smearing of 0.1 eV and no search for lower electronic states. Each crystal's potential comes from a bulk run of its own. The plane waves fade out smoothly around 540 eV in r²SCAN, 510 eV in PBEsol and 570 eV in LAK. The conductance per area, G, is averaged over the electrons' energies at 300 K, with the atoms at rest, and is summed over 42 inequivalent k-points in r²SCAN, on a fixed mesh of 10×8. With G₁ and G₂ the perfect crystals' ballistic conductances, the specific resistance is 1/G − (1/G₁ + 1/G₂)/2, a formula that takes the arriving electrons' directions to be randomised. 1 fΩ m² is 10⁻¹⁵ Ω m². The junction is one boundary of the periodic cell, cut midway to the next on each side, and not relaxed again. The program's second, refined self-consistent run was left out.", "structure_found_by": "The clean boundary is the lowest that r²SCAN relaxed after a search on learned potentials. The learned potential PET-MAD relaxed one O atom in each of 211 of the boundary's holes, which gave 87 unlike sites that lie within 4 Å of its plane and beside a disturbed atom. This series takes that potential's three lowest, and others spread evenly over its ranks. This one was number 1 from the lowest, and r²SCAN relaxed it, with no annealing. The guests repeat with the cell.", "tests": "For three lone O and C atoms at such boundaries in Ru and Cu, finer meshes at the boundary changed the segregation energy by at most 0.025 eV (2.5%). A finer sum over k-points, with 15 Å of each crystal in place of 11, changed the added resistance by at most 3% of itself. Thicker grains weren't tested with a guest. Without one, grains about 1.7 times as thick changed the resistance by 7% in MoSi2, by 4% in Cu and by under 2% in seven other conductors. On 15 ordered grain boundaries in 11 conductors, 25 Å of each crystal in the slab changed the resistance by at most 0.5%. As a second code, SIESTA with TBtrans repeated 21 of our smaller general boundaries and faults in PBEsol, on the same structures and by the same formula. Of those, 9 had guests, and all were drawn at random. Our DFT code's whole resistance differed from SIESTA's by a median 0.9%, and by at most 19%.", "lab_check": "We found no usable measurement of what a known amount of an impurity adds to a boundary's resistance. On elemental metals' clean boundaries this method missed its lab check, as in earlier studies, since real polycrystals resisted up to several times as much. These energies haven't been compared with measurements.", "geometry": {"chosen": "At random, from the boundaries with unlike planes on the two sides that fit a small periodic cell, are turned by over 15° and lie over 10° from a symmetric one, leaving out those near Σ3 to Σ11. It stands for a general boundary, but isn't a draw from a real film's.", "lower grain": {"plane": "(1 -4 1)", "along_x": "[-1 -1 -3]"}, "upper grain": {"plane": "(-11 -4 5)", "along_x": "[-1 -1 -3]"}, "disorientation_deg": 35.4, "that_smallest_equivalent_rotation's_axis_from_the_boundary's_normal_deg": 18, "sigma": 27, "largest_strain_of_either_grain_in_the_plane_percent": 0.0, "r²SCAN_lattice_constants_A": [3.151, 3.151, 3.151]}, "doubts": ["Some of these results are doubtful; see the notes after them."], "guests_per_nm2": 0.79, "segregation_energy_eV": {"r²SCAN": -2.74, "PBEsol": -2.74, "RPBE": -2.56}, "resistance": {"r²SCAN": {"specific_resistance_fOhm_m2": 0.972, "conductance_per_fOhm_m2": 0.5581, "perfect_crystal's_ballistic_conductance_per_fOhm_m2": {"lower grain": 1.23, "upper grain": 1.21}, "percent_of_channels_reflected": {"lower grain": 54.6, "upper grain": 53.9}, "percent_that_must_reflect_for_want_of_a_channel_at_the_same_wavevector_of_this_cell": {"lower grain": 3.0, "upper grain": 2.0}, "change_in_the_resistance_on_every_other_k_point_percent": -0.4}, "PBEsol": {"specific_resistance_fOhm_m2": 0.935, "conductance_per_fOhm_m2": 0.5783, "perfect_crystal's_ballistic_conductance_per_fOhm_m2": {"lower grain": 1.27, "upper grain": 1.25}, "percent_of_channels_reflected": {"lower grain": 54.4, "upper grain": 53.8}, "percent_that_must_reflect_for_want_of_a_channel_at_the_same_wavevector_of_this_cell": {"lower grain": 3.0, "upper grain": 2.0}, "change_in_the_resistance_on_every_other_k_point_percent": 0.3}, "LAK": {"specific_resistance_fOhm_m2": 1.02, "conductance_per_fOhm_m2": 0.5343, "perfect_crystal's_ballistic_conductance_per_fOhm_m2": {"lower grain": 1.19, "upper grain": 1.16}, "percent_of_channels_reflected": {"lower grain": 54.9, "upper grain": 54.1}, "percent_that_must_reflect_for_want_of_a_channel_at_the_same_wavevector_of_this_cell": {"lower grain": 4.0, "upper grain": 2.0}, "change_in_the_resistance_on_every_other_k_point_percent": -1.0}}, "its_range_across_methods_as_percent_of_their_mean": 8.7, "resistivity_that_one_such_boundary_across_a_line_every_10_nm_would_add_uOhm_cm": {"r²SCAN": 9.72, "PBEsol": 9.35, "LAK": 10.2}, "the_clean_boundary": {"r²SCAN_energy_J_m2": 2.17, "specific_resistance_fOhm_m2": {"r²SCAN": 0.944, "PBEsol": 0.908, "LAK": 0.996}}, "added_resistance": {"fOhm_m2": {"r²SCAN": 0.027, "PBEsol": 0.027, "LAK": 0.024}, "as_percent_of_the_clean": {"r²SCAN": 2.9, "PBEsol": 3.0, "LAK": 2.5}, "agreement": "Every method has the resistance rise.", "fOhm_m2_on_every_other_k_point": {"r²SCAN": 0.025, "PBEsol": 0.028, "LAK": 0.02}}, "the_boundary": {"about": "In r²SCAN, against the perfect crystal with as many atoms. An atom is disturbed if its dozen or so nearest neighbours lie, as a root mean square, over 0.27 Å from their places on either side. Those counts, the distances and the holes are of the host's atoms alone. A guest's neighbours reach to 1.25 times its shortest bond to another element, allowing for the atoms' sizes.", "guests": [{"height_over_the_boundary's_plane_A": -0.1, "neighbours_A": [["Mo", 2.07], ["Mo", 2.17], ["Mo", 2.2], ["Mo", 2.24], ["Mo", 2.27], ["Mo", 2.28]], "Voronoi_volume_A3": 11.6, "Bader_charge_e": -1.25}], "the_guest_in_the_bulk": {"sort": "an added atom", "neighbours_A": [["Mo", 1.94], ["Mo", 1.94], ["Mo", 2.12], ["Mo", 2.2], ["Mo", 2.28], ["Mo", 2.42]], "Voronoi_volume_A3": 9.8, "Bader_charge_e": -1.28}, "farthest_that_a_host_atom_moved_A": 0.76, "with_the_guests": {"repeat's_area_A2": 126.3, "excess_volume_A3_per_A2": 0.27, "disturbed_atoms_per_nm2": 30.1, "thickness_of_their_layer_A": 5.2, "change_in_pairs_within_3.8_A_per_nm2": {"Mo–Mo": -9.5}, "shortest_distances_A": {"Mo–Mo": {"here": 2.43, "in_the_bulk": 2.73}}, "roomiest_hole's_distance_to_its_atoms_A": {"here": 2.25, "in_the_bulk": 1.76}}, "clean": {"repeat's_area_A2": 126.3, "excess_volume_A3_per_A2": 0.23, "disturbed_atoms_per_nm2": 28.5, "thickness_of_their_layer_A": 4.8, "change_in_pairs_within_3.8_A_per_nm2": {"Mo–Mo": -9.5}, "shortest_distances_A": {"Mo–Mo": {"here": 2.41, "in_the_bulk": 2.73}}, "roomiest_hole's_distance_to_its_atoms_A": {"here": 2.3, "in_the_bulk": 1.76}}}, "structure": {"repeat_in_the_plane_A": [[10.4499, 0.0, 0.0], [0.475, 12.0915, 0.0]], "lower_crystal": {"fills_the_heights_below_A": 0.0, "vectors_A": [[-1.9, -4.0305, 0.0], [5.225, 0.0, 0.0], [-2.85, -1.1196, 0.7426]], "atoms_A": [["Mo", 7.837, 8.621, -0.371]]}, "atoms_between_A": [["Mo", 3.085, 3.486, 0.318], ["Mo", 8.314, 3.482, 0.322], ["Mo", 1.662, 11.531, 0.381], ["Mo", 6.89, 11.525, 0.382], ["Mo", 4.985, 7.493, 0.397], ["Mo", 10.211, 7.492, 0.403], ["Mo", 5.465, 2.36, 1.057], ["Mo", 0.235, 2.362, 1.068], ["Mo", 2.132, 6.383, 1.135], ["Mo", 7.359, 6.38, 1.14], ["Mo", 4.038, 10.391, 1.153], ["Mo", 9.264, 10.395, 1.156], ["Mo", 7.834, 1.238, 1.806], ["Mo", 2.609, 1.235, 1.809], ["Mo", 4.502, 5.271, 1.843], ["Mo", 9.729, 5.267, 1.855], ["Mo", 1.184, 9.275, 1.912], ["Mo", 6.412, 9.274, 1.913], ["Mo", 1.647, 4.159, 2.553], ["Mo", 4.988, 0.1, 2.578], ["Mo", 6.883, 4.158, 2.579], ["Mo", 10.215, 0.104, 2.582], ["Mo", 3.56, 8.167, 2.667], ["Mo", 8.783, 8.157, 2.671], ["Mo", 4.009, 3.053, 3.27], ["Mo", 9.241, 3.052, 3.278], ["Mo", 2.609, 11.066, 3.343], ["Mo", 7.842, 11.063, 3.344], ["Mo", 0.7, 7.053, 3.389], ["Mo", 5.928, 7.056, 3.39], ["Mo", 6.427, 1.914, 3.959], ["Mo", 1.194, 1.915, 3.984], ["Mo", 3.08, 5.955, 4.118], ["Mo", 8.302, 5.935, 4.132], ["Mo", 10.22, 9.941, 4.14], ["Mo", 4.999, 9.938, 4.142], ["Mo", 8.791, 0.793, 4.708], ["Mo", 3.571, 0.781, 4.709], ["Mo", 5.441, 4.848, 4.79], ["Mo", 0.208, 4.833, 4.82], ["Mo", 7.351, 8.808, 4.921], ["Mo", 2.119, 8.804, 4.931], ["Mo", 2.6, 3.822, 5.448], ["Mo", 6.463, 11.764, 5.524], ["Mo", 1.229, 11.767, 5.533], ["Mo", 7.796, 3.822, 5.614], ["Mo", 4.483, 7.689, 5.706], ["Mo", 9.71, 7.665, 5.709], ["Mo", 4.988, 2.574, 6.075], ["Mo", 10.199, 2.613, 6.109], ["Mo", 3.521, 10.602, 6.278], ["Mo", 8.779, 10.6, 6.287], ["Mo", 6.694, 6.441, 6.4], ["Mo", 1.456, 6.415, 6.415], ["Mo", 7.395, 1.665, 6.806], ["Mo", 2.222, 1.688, 6.84], ["Mo", 0.814, 9.623, 7.24], ["Mo", 6.112, 9.632, 7.28], ["Mo", 4.184, 5.361, 7.454], ["O", 3.517, 3.401, 7.491], ["Mo", 9.731, 0.315, 7.55], ["Mo", 4.531, 0.207, 7.572], ["Mo", 9.44, 5.17, 7.618], ["Mo", 8.152, 7.841, 7.799], ["Mo", 2.885, 7.865, 7.803], ["Mo", 0.214, 2.89, 8.501], ["Mo", 5.451, 2.844, 8.531], ["Mo", 1.647, 0.189, 8.67], ["Mo", 6.893, 0.217, 8.712], ["Mo", 5.203, 7.834, 8.937], ["Mo", 10.436, 7.829, 8.95], ["Mo", 3.632, 10.192, 8.967], ["Mo", 8.865, 10.203, 8.97], ["Mo", 6.561, 5.535, 9.07], ["Mo", 1.338, 5.579, 9.144], ["Mo", 7.901, 3.261, 9.439], ["Mo", 2.69, 3.221, 9.487], ["Mo", 9.288, 0.959, 9.95], ["Mo", 4.057, 0.93, 9.951], ["Mo", 0.756, 10.678, 10.095], ["Mo", 5.991, 10.667, 10.099], ["Mo", 7.437, 8.386, 10.303], ["Mo", 2.222, 8.391, 10.325], ["Mo", 3.674, 6.1, 10.396], ["Mo", 8.892, 6.11, 10.402], ["Mo", 10.26, 3.837, 10.779], ["Mo", 5.048, 3.821, 10.817], ["Mo", 6.459, 1.462, 11.083], ["Mo", 1.234, 1.47, 11.085], ["Mo", 8.361, 11.219, 11.38], ["Mo", 3.133, 11.22, 11.379], ["Mo", 4.595, 8.897, 11.55], ["Mo", 9.82, 8.898, 11.55], ["Mo", 6.024, 6.609, 11.711], ["Mo", 0.8, 6.609, 11.722], ["Mo", 7.429, 4.317, 11.939], ["Mo", 2.205, 4.319, 11.958], ["Mo", 8.837, 2.011, 12.287], ["Mo", 3.61, 2.005, 12.294], ["Mo", 10.735, 11.747, 12.569], ["Mo", 5.512, 11.746, 12.572], ["Mo", 6.957, 9.428, 12.789], ["Mo", 1.731, 9.431, 12.79], ["Mo", 8.389, 7.119, 12.975], ["Mo", 3.168, 7.12, 12.982], ["Mo", 9.809, 4.848, 13.214], ["Mo", 4.586, 4.849, 13.218], ["Mo", 0.769, 2.525, 13.501], ["Mo", 5.997, 2.52, 13.506], ["Mo", 2.193, 0.196, 13.788], ["Mo", 7.419, 0.193, 13.791], ["Mo", 9.333, 9.947, 14.037], ["Mo", 4.109, 9.948, 14.037], ["Mo", 5.537, 7.649, 14.253], ["Mo", 0.311, 7.651, 14.253], ["Mo", 6.954, 5.358, 14.465], ["Mo", 1.727, 5.359, 14.468], ["Mo", 8.369, 3.058, 14.717], ["Mo", 3.146, 3.055, 14.724], ["Mo", 9.795, 0.72, 15.0], ["Mo", 4.573, 0.717, 15.004], ["Mo", 6.485, 10.481, 15.27], ["Mo", 1.259, 10.483, 15.272], ["Mo", 2.679, 8.174, 15.504], ["Mo", 7.905, 8.173, 15.506]], "upper_crystal": {"fills_the_heights_above_A": 15.614, "vectors_A": [[-5.225, 0.0, 0.0], [-0.475, -12.0915, 0.0], [1.425, -2.3138, 0.2475]], "atoms_A": [["Mo", 7.903, 8.184, 15.491]]}}, "notes_on_the_results": {"doubts": ["The host has changed its form, which the added resistance includes. With the guests taken out again, r²SCAN relaxes it to 0.06 eV a repeat above the clean form, where it has 0.933 fΩ m² against the clean form's 0.944."]}, "run_times": ["relaxations of the guest in the boundary's holes, on the learned potential PET-MAD (250 atoms): 945 s on 32 vCPUs (AMD EPYC).", "r²SCAN relaxation of the boundary with its guest, in our DFT code (250 atoms): 33 s on one H200.", "r²SCAN single points of the grains' perfect crystals, in our DFT code, 2 runs (1 atoms): 8 to 16 s each on one H200.", "r²SCAN relaxation of the clean boundary, in our DFT code (248 atoms): 13 s on one H200.", "relaxations of the guest in the perfect crystal's holes, on the learned potential PET-MAD (145 atoms): 72 s on 32 vCPUs (AMD EPYC).", "r²SCAN relaxation of the guest in the perfect crystal, in our DFT code, 3 runs (144 to 145 atoms): 22 to 33 s each on one H200.", "r²SCAN single point of the perfect supercell, in our DFT code, 2 runs (144 atoms): 8 to 79 s each on one H200.", "r²SCAN single point of the guest in the perfect crystal, in our DFT code (145 atoms): 90 s on one H200.", "PBEsol relaxation of the bulk, in our DFT code (1 atoms): 7 s on 16 vCPUs (AMD EPYC).", "PBEsol single point of the guest in the perfect crystal, in our DFT code (145 atoms): 57 s on one H200.", "PBEsol single point of the perfect supercell, in our DFT code (144 atoms): 38 s on one H200.", "RPBE relaxation of the bulk, in our DFT code (1 atoms): 9 s on 16 vCPUs (AMD EPYC).", "RPBE single point of the guest in the perfect crystal, in our DFT code (145 atoms): 58 s on one H200.", "RPBE single point of the perfect supercell, in our DFT code (144 atoms): 38 s on one H200.", "r²SCAN single point of the bicrystal with its guests, in our DFT code (250 atoms): 192 s on one H200.", "PBEsol single point of the bicrystal with its guests, in our DFT code (250 atoms): 98 s on one H200.", "PBEsol single points of the grains' perfect crystals, in our DFT code (1 atoms): 12 s on one H200.", "RPBE single point of the bicrystal with its guests, in our DFT code (250 atoms): 97 s on one H200.", "RPBE single points of the grains' perfect crystals, in our DFT code (1 atoms): 26 s on one H200.", "r²SCAN single point of the bicrystal, in our DFT code (248 atoms): 186 s on one H200.", "PBEsol single point of the bicrystal, in our DFT code (248 atoms): 91 s on one H200.", "RPBE single point of the bicrystal, in our DFT code (248 atoms): 102 s on one H200.", "r²SCAN transmission in our DFT code, 3 runs (366 to 367 atoms): 341 to 348 s each on one H200.", "PBEsol transmission in our DFT code, 2 runs (366 to 367 atoms): 299 to 330 s each on one H200.", "LAK transmission in our DFT code, 2 runs (366 to 367 atoms): 371 to 398 s each on one H200.", "r²SCAN relaxation of the boundary with its guests taken out again, in our DFT code (248 atoms): 28 s on one H200."]}